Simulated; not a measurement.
{"formula": "Mn2Pt3Zn", "space_group": "P4/mmm", "property": "magnetocrystalline anisotropy and orbital moments", "method": {"name": "r²SCAN with spin–orbit coupling, in the projected form, by second variation, summed by tetrahedra", "program": "dft", "known_error": "On 20 ferromagnetic metals in our tests, given their measured structures and orders, it had the measured easy direction for 16 and the anisotropy constant within a factor of two for 10, but another order can reverse its sign. r²SCAN has no unique form for spins that can tilt. On 60 random magnets with small cells, in the DFT code but with smearing, older PAW data and coarser k-meshes, the spin–orbit part in its multicollinear form, which we trust less, differed from the projected form's by a median of 21%, and had the other sign for 6. In the projected form, second variation came within 10% of self-consistent runs for 56 of the 58 of those that had both."}, "notes": ["In the calculated order, spins are opposed in all of the Mn–Mn pairs at 2.85 Å and in none at 3.66 Å. The real crystal's pattern can be another.", "The anisotropy is for 0 K, and includes the dipolar energy. We haven't tested the orbital moments against measurements.", "The remaining notes are on the crystal's structure and ground state.", "r²SCAN can give a metal moments that are too large, or that the real one lacks, and can choose the wrong order.", "r²SCAN's large moments on Mn made several metals' volumes over 5% too large in our tests."], "caution": "Some of these results are doubtful; see the notes after them.", "values": {"anisotropy_constant_MJ_per_m3": 0.67, "anisotropy_energy_meV_per_magnetic_atom": 0.18, "easy_axis": "c", "direction_is_clear_of_the_k_point_error": true, "orbital_moments_μB": {"spins along c": {"Mn": 0.029}, "spins along a": {"Mn": 0.022}}}, "structure": {"cell": {"a": 2.846, "c": 10.749}, "sites": [["Mn", "2g", 0, 0, 0.1702], ["Pt", "1c", 0.5, 0.5, 0], ["Pt", "2h", 0.5, 0.5, 0.3379], ["Zn", "1b", 0, 0, 0.5]], "relaxed_in": "r²SCAN", "starting_structure": "a calculated one from the Alexandria database"}, "ground_state": {"method": "r²SCAN", "program": "dft", "energy_above_hull_meV_per_atom": 0, "magnetic_order": "antiferromagnetic"}, "notes_on_the_results": {"notes": ["Spin–orbit coupling is added to the collinear state by second variation. In r²SCAN the spin moments within atomic spheres are Mn ±4.03 μB.", "The easy axis is c. Spins at right angles to it, along a, cost 0.181 meV per magnetic atom more, so K = 0.67 MJ/m³, to within about 0.14 from the k-points and how they are summed.", "In meV per magnetic atom, the energy along a less that along c is made of +0.063 from spin–orbit coupling in second variation with smearing, +0.027 from removing the smearing and +0.090 from the dipolar fields between the atoms (without a sample's shape). Half the change in each element's spin–orbit energy is Mn −0.431, Pt +0.475, Zn +0.011. That splits what two elements cause together equally between them, and would add up to the first part if second order were exact.", "Orbital moments are means over a site's atoms, projected on orthogonalised (Löwdin) atomic orbitals, in second variation, and positive where parallel to the atom's spin.", "The elements' parts nearly cancel, so second variation may be far off a self-consistent result.", "The dipolar part is summed over the spin density of the run without spin–orbit coupling. It leaves out each atom's field on itself, taking an atom to be all the points that lie nearest to it.", "In its projected form, r²SCAN sees the spin density only along the direction that is being tested, so a tilt of the spins away from that direction has no exchange field.", "The finest k-mesh has 8,748 points. The directions' energies are summed on it by tetrahedra, which have no smearing but converge more slowly with the k-mesh. The density, the spin and orbital moments and the elements' shares have a Gaussian smearing of 0.1 eV. The PAW data and the cutoff, of 627 eV, are the defaults of the DFT code."]}, "run_times": {"this_property": ["r²SCAN single point (12 atoms, 324 k-points, spin-polarised): 32 s on 8 vCPUs (Intel Xeon).", "NumPy and SciPy, dipolar sum over the spin density: 8 s on 8 vCPUs (Intel Xeon).", "r²SCAN single point with force-theorem magnetic anisotropy, continued from the converged state, 2 runs (12 atoms, 324 k-points, spin-polarised): 4.2 min (2,592-point k-mesh for the non-self-consistent bands) and 7.5 min (8,748-point k-mesh for the non-self-consistent bands) on 8 vCPUs (Intel Xeon).", "Together these used 98 vCPU-minutes."]}}